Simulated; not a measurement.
{"formula": "SnIBr", "space_group": "P3m1", "property": "effective masses", "method": {"name": "r²SCAN+rVV10 without spin–orbit coupling or phonons, as the bare bands' conductivity masses, averaged over each edge's carriers at 300 K", "program": "Our DFT code and BoltzTraP2 26.3.1", "known_error": "In our tests against HSE06 with spin–orbit coupling, r²SCAN's mean masses were 8% off for the electrons of 12 semiconductors and 13% off for the holes of nine, which were mostly too light."}, "notes": ["A carrier's mass is the harmonic mean over directions.", "The distance to the next band is the least at one k-point, among the states within 0.1 eV of the edge.", "Spin–orbit coupling on its heavy atoms can change the masses markedly.", "The remaining notes are on the crystal's structure and ground state.", "The gap of a halide in r²SCAN+rVV10 is typically 25 to 35% too narrow, by our tests.", "With spin–orbit coupling a gap in r²SCAN+rVV10 is usually too narrow, so it needn't be nearer the real one than the gap without."], "caution": "The crystal's structure or ground state is in some doubt; see the notes after the results.", "structure": {"cell": {"a": 4.391, "c": 6.656}, "sites": [["Sn", "1a", 0, 0, 0], ["I", "1b", "1/3", "2/3", 0.2864], ["Br", "1c", "2/3", "1/3", 0.7575]], "relaxed_in": "r²SCAN+rVV10", "starting_structure": "a calculated one from the Alexandria database"}, "values": {"electron_mass_mₑ": 0.41, "electron_masses_by_direction_mₑ": {"in the ab plane": 0.31, "along c": 1.2}, "electron_density_of_states_mass_mₑ": 0.45, "effective_density_of_conduction_states_at_300_K_per_cm3": 7.7e+18, "conduction_bottom_at": "A", "distance_to_the_next_conduction_band_eV": 1.02, "hole_mass_mₑ": 1.0, "hole_masses_by_direction_mₑ": {"in the ab plane": 1.2, "along c": 0.76}, "hole_density_of_states_mass_mₑ": 2.2, "effective_density_of_valence_states_at_300_K_per_cm3": 8.2e+19, "valence_top_at": "A", "distance_to_the_next_valence_band_eV": 1.09}, "ground_state": {"method": "r²SCAN+rVV10", "program": "our DFT code", "energy_above_hull_meV_per_atom": 38, "magnetic_order": "none"}, "repeats": [{"of": "a calculation of effective masses", "report": ["Carrier masses, on the structure that our DFT code relaxed, by BoltzTraP2 on VASP's bands in r²SCAN+rVV10 without spin–orbit coupling, whose gap is 2.18 eV. They are averaged over the carriers in all of a band edge's valleys at 300 K, with one relaxation time.", "Electrons, whose edge lies at A: 0.31 mₑ in the ab plane and 1.19 along c, with a harmonic mean of 0.41. Their density-of-states mass, with all bands and valleys, is 0.45 mₑ. At the edge's own wavevector, the next band lies 1.10 eV higher. Among the states within 0.1 eV of the edge, that vertical distance falls to about 1.03 eV.", "Holes, whose edge lies at A: 1.20 mₑ in the ab plane and 0.77 along c, with a harmonic mean of 1.01. Their density-of-states mass, with all bands and valleys, is 2.25 mₑ. At the edge's own wavevector, the next band lies 1.18 eV lower. Among the states within 0.1 eV of the edge, that vertical distance falls to about 1.09 eV.", "Each run chooses its own uniform k-mesh, which here has 576 points, so part of any difference from another run may be the mesh's."], "run_times": {"this_calculation": ["BoltzTraP2, band interpolation and Boltzmann transport (3 atoms, 2 bands, 586 irreducible k-points): 47 s on 4 vCPUs (AMD EPYC)."]}}], "notes_on_the_results": {"notes": ["The remaining notes are on the crystal's structure and ground state.", "The crystal lies 38 meV per atom above another structure of this formula, one from the Materials Project in space group Pnma."]}, "run_times": {"this_property": ["Our DFT code, r²SCAN+rVV10 single point with band energies, 6 runs (3 atoms, 108 k-points): from 6 s (bands at 3 k-points) to 18 s (bands at 320 k-points) on 4 vCPUs (Intel Xeon), summing to 82 s.", "BoltzTraP2, band interpolation and Boltzmann transport (3 atoms, 2 bands, 584 irreducible k-points): 50 s on 4 vCPUs (AMD EPYC).", "Together these used 8.8 vCPU-minutes."]}}